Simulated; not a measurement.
{"formula": "GeTe", "space_group": "Fm-3m", "property": "Seebeck coefficient against doping and temperature", "of": {"carriers": "electrons"}, "method": {"name": "Boltzmann equation at a constant relaxation time, on HSE06's bands with spin–orbit coupling, as our own script fitted them to its levels and r²SCAN's", "program": "The DFT code and BoltzTraP2 26.3.1", "known_error": "In our tests on five undoped semimetals at 300 K, it had the wrong sign in two, and missed the measured coefficients by 8 to 79 μV/K, while it gave another, Fe₂VAl, a false gap of about 1 eV. In later tests with the DFT code on ScAs and WSi₂, whose bands overlap by over 1 eV, it had the right signs, and missed their small coefficients by up to 7 μV/K. In our tests on 16 doped crystals with gaps under 1 eV in r²SCAN, it missed 66 measured coefficients by 20 μV/K in the median, and nine in ten by under 70."}, "notes": ["BoltzTraP2 interpolated the bands from 618 k-points that symmetry leaves distinct, and misses further points near the edges by about 2 meV.", "The undoped values hang on the gap, and the coefficient above all on the assumption that electrons and holes have the same relaxation time. At 300 K they hold only for a perfect crystal, since a real one's defects can outnumber so few carriers.", "Each mass is that of one parabolic band with as many electrons and the same conductivity or Seebeck coefficient. Those are of the electrons alone, and count the undoped crystal's own among them.", "While one sign of carrier conducts, the coefficient depends on how the relaxation time changes with energy, and not on its length. The second set of values has scattering in proportion to the density of states, which in doped crystals missed measurements by more, nearly always falling short, and sometimes had the wrong sign.", "Doping only moves the Fermi level in the static crystal's bands, which is crude at 10²¹ per cm³. Phonon drag and polarons are left out, and whether the crystal can be so doped or so heated isn't calculated.", "The remaining notes are on the crystal's structure and ground state.", "A real form can lie above another if it is made at high pressure or temperature. DFT can also misrank two forms, as r²SCAN puts rutile above anatase, and hcp Co above bcc.", "With spin–orbit coupling a gap in r²SCAN+rVV10 is usually too narrow, so it needn't be nearer the real one than the gap without."], "caution": "Some of these results are doubtful; see the notes after them.", "values": {"net_doping_per_cm3": [1e+18, 1e+19, 1e+20, 1e+21], "seebeck_coefficient_microvolt_per_K": {"300 K": [-371, -219, -119, -54], "600 K": [-59, -355, -218, -109], "900 K": [66, -95, -284, -157]}, "seebeck_coefficient_with_scattering_by_density_of_states_microvolt_per_K": {"300 K": [-231, -67, -30, -12], "600 K": [101, -161, -72, -30], "900 K": [114, 53, -106, -55]}, "conductivity_over_relaxation_time_1e18_per_ohm_m_s": {"300 K": [0.34, 2.8, 22, 160], "600 K": [0.68, 2.3, 20, 160], "900 K": [4.6, 4.7, 18, 150]}, "undoped_seebeck_coefficient_microvolt_per_K": {"300 K": 219, "600 K": 132, "900 K": 84}, "undoped_seebeck_coefficient_with_scattering_by_density_of_states_microvolt_per_K": {"300 K": 342, "600 K": 186, "900 K": 120}, "undoped_conductivity_over_relaxation_time_1e18_per_ohm_m_s": {"300 K": 0.0097, "600 K": 0.7, "900 K": 4.7}, "undoped_carriers_of_each_sign_per_cm3": {"300 K": 8800000000000000.0, "600 K": 1.1e+18, "900 K": 9.8e+18}, "fermi_level_above_the_conduction_band_bottom_eV": {"300 K": [-0.03, 0.03, 0.13, 0.32], "600 K": [-0.14, -0.05, 0.09, 0.3], "900 K": [-0.16, -0.13, 0.03, 0.27]}, "conductivity_mass_in_electron_masses": {"300 K": [0.084, 0.099, 0.13, 0.17], "600 K": [0.13, 0.13, 0.14, 0.18], "900 K": [0.15, 0.15, 0.16, 0.18]}, "seebeck_mass_in_electron_masses": {"300 K": [0.39, 0.52, 0.96, 1.8], "600 K": [0.91, 0.96, 1.2, 2.0], "900 K": [1.4, 1.4, 1.6, 2.2]}, "highest_power_factor_over_relaxation_time_1e10_W_per_m_K2_s": {"300 K": 47, "600 K": 190, "900 K": 380}, "doping_at_that_power_factor_per_cm3": {"300 K": 1e+21, "600 K": 1e+21, "900 K": 1e+21}, "seebeck_coefficient_at_that_power_factor_microvolt_per_K": {"300 K": -54, "600 K": -109, "900 K": -157}, "with_a_coefficient_of_at_least_100_microvolt_per_K": {"highest_power_factor_over_relaxation_time_1e10_W_per_m_K2_s": {"300 K": 35}, "doping_at_that_power_factor_per_cm3": {"300 K": 2e+20}, "seebeck_coefficient_at_that_power_factor_microvolt_per_K": {"300 K": -100}}, "gap_of_these_bands_eV": 0.29}, "structure": {"cell": {"a": 5.945}, "sites": [["Ge", "4a", 0, 0, 0], ["Te", "4b", 0.5, 0.5, 0.5]], "relaxed_in": "r²SCAN+rVV10", "starting_structure": "a calculated one from the Materials Project"}, "ground_state": {"method": "r²SCAN+rVV10", "program": "dft", "energy_above_hull_meV_per_atom": 49, "magnetic_order": "none"}, "notes_on_the_results": {"notes": ["The bands are r²SCAN's, corrected by a fit to HSE06's own levels at 78 k-points. Near the edges the fit misses a point that is left out of it by about 10 meV, on average.", "The bands have a gap of 0.29 eV, against next to no gap or overlap in r²SCAN with spin–orbit coupling.", "Within 0.3 eV of their bottom, the conduction bands have minima at L (4 valleys) and at L (4 valleys, 0.15 eV higher). Valleys with a barrier of under 15 meV between them count as one.", "The undoped crystal's own electrons and holes change the coefficient by 10 μV/K or more up to 10¹⁹ per cm³ at 600 K and up to 10²⁰ at 900 K, and the second set's often at heavier doping and lower temperature too. Those values, of which some even have their sign reversed, hang on the gap, and on giving electrons and holes the same relaxation time.", "The highest power factor is sought among the dopings of 10¹⁷ to 10²¹ per cm³ that give the coefficient the carriers' own sign, and leave the Fermi level within 0.5 eV of the gap. At 300, 600 and 900 K it is still rising at one of those limits. At 300 K its coefficient is under 100 μV/K in size, so the carriers' own conduction of heat would leave a poor thermoelectric.", "The remaining notes are on the crystal's structure and ground state.", "The crystal lies 49 meV per atom above another structure of this formula, one from Alexandria in space group R-3m, whose strongest bonds, judged by their lengths, form layers.", "In r²SCAN+rVV10, a gap as narrow as this crystal's is often half the real one, or less."]}, "run_times": {"this_property": ["r²SCAN single point, 2 runs (2 atoms): 4 s (6×6×6 k-mesh) and 5 s (9×9×9 k-mesh) on 4 vCPUs (AMD EPYC).", "r²SCAN single point with band energies, 6 runs (2 atoms, 432 k-points): from 3 s (bands at 34 k-points) to 5 s (bands at 97 k-points) on 4 vCPUs (AMD EPYC), summing to 22 s.", "r²SCAN+SOC single point with band energies, 7 runs (2 atoms, 7×7×7 k-mesh): from 5 s (bands at 14 k-points) to 14 s (bands at 229 k-points) on 4 vCPUs (AMD EPYC), summing to 60 s.", "Gaussian-process model of a hybrid's correction to the bands, 4 runs: 2 to 3 s each on 4 vCPUs (AMD EPYC), summing to 9 s.", "HSE06+SOC single point with band energies, 3 runs (2 atoms, 5×5×5 k-mesh, light settings): from 16 s (bands at 20 k-points) to 25 s (bands at 28 k-points) on 16 vCPUs (AMD EPYC), summing to 59 s.", "BoltzTraP2, band interpolation and Boltzmann transport (2 atoms, 4 bands, 618 irreducible k-points): 37 s on 4 vCPUs (AMD EPYC).", "BoltzTraP2, band interpolation and search for valleys (2 atoms, 4 bands, 618 irreducible k-points): 37 s on 4 vCPUs (AMD EPYC).", "Together these used 27 vCPU-minutes."]}}